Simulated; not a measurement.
{"formula": "Rb4LiMn3Br12", "space_group": "Im-3m", "property": "relaxed structure and formation energy", "method": {"name": "r²SCAN+U+rVV10 (U = 1.7 eV on Mn)", "program": "dft", "known_error": "On oxides and halides with a U in our tests, it missed measured formation enthalpies by 0.03 eV per atom and volumes by 2% on average. Its competing phases and elements may have used any of our builds. Put on one zero, their energies agreed within 0.13 meV per atom in nine of ten, but about one magnetic run in fifty ended in another state."}, "notes": ["A learned potential took the relaxation's first steps, and DFT finished it. No distortion of lower symmetry was looked for, except any that an order of spins or orbitals brings, so the crystal may be unstable against one.", "The hull is built from a list of measured and predicted phases of these elements, in the same method. Most of those were relaxed by a learned potential and then loosely by DFT, which in a few left the potential's cell as it was.", "The energies of the metals with a U, and of O₂, F₂ and Cl₂, each have a shift that is fitted to measured formation enthalpies.", "The states at the Fermi level are averaged over about 0.1 eV.", "A label such as Br1 counts that element's sites, in the structure's order.", "The formation energy is relative to bcc Rb, bcc Li, Mn's fitted energy and solid Br₂.", "Our list of phases has no other structure of this formula, so none was compared.", "r²SCAN+U+rVV10 can choose the wrong magnetic order, or give one to a crystal that really has none."], "caution": "Some of these results are doubtful; see the notes after them.", "values": {"formation_energy_eV_per_atom": -1.546, "energy_above_hull_meV_per_atom": 22, "band_gap_eV": 0.0, "states_at_fermi_level_per_eV_per_atom": 0.22, "unenhanced_sommerfeld_coefficient_mJ_per_K2_per_mol_of_atoms": 0.51, "density_g_per_cm3": 4.14, "volume_Å3_per_atom": 29.52, "magnetic_order": "ferromagnetic", "kind_of_order_is_decided_in_this_method": true, "net_moment_μB_per_formula_unit": 14.0, "dimensions_of_bonding": 3, "is_polar": false, "nearest_neighbours_Å": {"Mn–Br": 2.58, "Li–Br": 2.71, "Rb–Br": 3.74}, "neighbours": {"Rb": "12 Br at 3.74 Å [RbBr₁₂ cuboctahedron]", "Li": "6 Br at 2.71 Å [LiBr₆ octahedron]", "Mn": "6 Br (2 at 2.58 and 4 at 2.64 Å) [MnBr₆ octahedron]", "Br1": "2 Mn at 2.64 Å (180° apart) and 4 Rb at 3.74 Å", "Br2": "1 Mn at 2.58 Å, 1 Li at 2.71 Å and 4 Rb at 3.74 Å"}, "lowest_mixture_of_other_formulas": [{"formula": "RbMnBr3", "space_group": "Pnma", "share_of_atoms": 0.708, "formation_energy_eV_per_atom": -1.585, "structure_is_by_analogy": true}, {"formula": "LiBr", "space_group": "Fm-3m", "share_of_atoms": 0.1, "formation_energy_eV_per_atom": -1.736, "structure_is_from": "the Materials Project"}, {"formula": "RbBr3", "space_group": "Pnma", "share_of_atoms": 0.1, "formation_energy_eV_per_atom": -1.063, "structure_is_by_analogy": true}, {"formula": "Rb4MnBr6", "space_group": "R-3c", "share_of_atoms": 0.092, "formation_energy_eV_per_atom": -1.812, "structure_is_by_analogy": true}], "energy_above_that_mixture_meV_per_atom": 22}, "structure": {"cell": {"a": 10.57}, "sites": [["Rb", "8c", 0.25, 0.25, 0.25], ["Li", "2a", 0, 0, 0], ["Mn", "6b", 0, 0.5, 0.5], ["Br", "12d", 0.25, 0, 0.5], ["Br", "12e", 0.2562, 0, 0]], "relaxed_in": "r²SCAN+U+rVV10 (U = 1.7 eV on Mn)", "before_relaxation": {"source": "a calculated one from the Alexandria database", "space_group": "Im-3m", "cell": {"a": 10.721}, "sites": [["Rb", "8c", 0.25, 0.25, 0.25], ["Li", "2a", 0, 0, 0], ["Mn", "6b", 0, 0.5, 0.5], ["Br", "12d", 0.25, 0, 0.5], ["Br", "12e", 0.2603, 0, 0]]}}, "notes_on_the_results": {"notes": ["Through its 6 Br, Li shares corners with 6 Mn. Through its 6 Br, Mn shares corners with 2 Li and 4 Mn (Mn–Br–Mn 180°). That count leaves out Rb.", "Occupations of the d shells' natural orbitals, out of 1 for each spin, with U = 1.7 eV on Mn: Mn, majority 1.00 × 3, 0.96, 0.95 and minority 0.13, 0.10, 0.04 × 2, 0.03.", "The electrons with a U may settle in several states, and this is the lowest that a search found in this cell.", "Its Fermi level lies about 0.3 eV below a gap of about 2.9 eV, with 1 hole between them for every 20 atoms. A functional without exact exchange, or a high symmetry, can spread out a carrier that the real crystal traps.", "The crystal comes out as a metal with its U, which suits insulators: a U favours moments, and an order of charges or orbitals that would open a gap can be missed."]}, "run_times": {"relaxation_and_ground_state": ["The learned potential PET-OMat, first guess at the structure, which DFT may not use (20 atoms): 11 s on 4 vCPUs (Intel Xeon).", "r²SCAN+U+rVV10 single point, 4 runs (20 atoms, spin-polarised): from 10 s (2×2×2 k-mesh, light settings) to 23 s (3×3×3 k-mesh) on 4 vCPUs (Intel Xeon), summing to 64 s.", "r²SCAN+U+rVV10 single point, 10 runs (spin-polarised): from 6 s (20 atoms, 4×4×4 k-mesh, light settings) to 2.3 min (80 atoms, 64 k-points) on 16 vCPUs, summing to 5.7 min.", "r²SCAN+U+rVV10 search for the lowest filling of the orbitals, 2 runs (20 atoms, 2×2×2 k-mesh, spin-polarised, light settings): 24 to 36 s each on 4 vCPUs (Intel Xeon).", "r²SCAN+U+rVV10 relaxation, 3 runs (spin-polarised): from 20 s (20 atoms, 4×4×4 k-mesh, 4 steps) to 1.7 min (80 atoms, 16 k-points, 5 steps) on 16 vCPUs (Intel Xeon), summing to 2.7 min.", "r²SCAN+U+rVV10 single point with band energies, 2 runs (20 atoms, 256 k-points, spin-polarised): 19 s (bands at 11 k-points) and 26 s (bands at 32 k-points) on 16 vCPUs (Intel Xeon).", "Together these used 2.6 vCPU-hours."]}}